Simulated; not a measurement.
{"formula": "SrY3Mg4", "space_group": "P4/mmm", "property": "plasma frequency and Fermi velocity", "method": {"name": "r²SCAN", "program": "The DFT code and BoltzTraP2 26.3.1", "known_error": "In our tests on 28 metals, its plasma frequencies missed the measured ones by 13% in the median and were mostly too high, most of all in the magnets Fe and FeSn, at 1.7 and 2.6 times the measured."}, "notes": ["BoltzTraP2 interpolated the bands from 224 irreducible k-points. The sums over the Fermi surface are at 300 K, without spin–orbit coupling. The plasma frequency is Drude's, unscreened. All electrons are taken to have one mean free path λ, which isn't calculated. Correlations that make electrons heavier are left out.", "These are the figures of the magnetic order that is given, and can change much with that order."], "caution": "The crystal's structure or ground state is in some doubt; see the notes after the results.", "values": {"plasma_frequency_eV": 3.06, "rms_fermi_velocity_1e5_m_per_s": 3.42, "resistivity_times_mean_free_path_1e-16_ohm_m2": 20.0, "lowest_plasma_frequency_eV": 2.94, "highest_plasma_frequency_eV": 3.29, "resistivity_times_mean_free_path_along_best_axis_1e-16_ohm_m2": 17.7, "resistivity_times_mean_free_path_along_worst_axis_1e-16_ohm_m2": 21.4, "spin_polarisation_of_current_percent": 13}, "structure": {"cell": {"a": 5.509, "c": 7.81}, "sites": [["Sr", "1a", 0, 0, 0], ["Y", "1b", 0, 0, 0.5], ["Y", "1c", 0.5, 0.5, 0], ["Y", "1d", 0.5, 0.5, 0.5], ["Mg", "4i", 0, 0.5, 0.2649]], "relaxed_in": "r²SCAN", "starting_structure": "a calculated one from the Alexandria database"}, "ground_state": {"method": "r²SCAN", "program": "dft", "energy_above_hull_meV_per_atom": 48, "magnetic_order": "ferromagnetic", "kind_of_order_is_decided_in_this_method": false}, "notes_on_the_results": {"notes": ["The plasma frequency is 2.94 eV in the ab plane and 3.29 along c, with a root mean square of 3.06.", "The resistivity times λ is 21.4 × 10⁻¹⁶ Ω m² in the ab plane and 17.7 along c, with a harmonic mean of 20.0.", "The mean plasma frequency is 2.30 eV for the majority spin and 2.02 eV for the minority spin, which add in squares. In these sums the two spins have 0.40 and 0.51 states per eV and atom, with root-mean-square velocities of 3.86 and 3.02 × 10⁵ m/s. With one relaxation time, the current's spin polarisation is 13%, in favour of the majority spin.", "The remaining notes are on the crystal's structure and ground state.", "The magnetic order is undecided, since a rougher run with opposed spins, which are slight within the atomic spheres, ended near or below parallel spins and wasn't followed up. DFT often gives a metal weak moments that the real one lacks, so this one's may not be real."]}, "run_times": {"this_property": ["r²SCAN single point with band energies, 5 runs (8 atoms, 392 k-points, spin-polarised): from 14 s (bands at 40 k-points) to 26 s (bands at 320 k-points) on 16 vCPUs, summing to 98 s.", "BoltzTraP2, band interpolation and Boltzmann transport, 3 runs (8 atoms): from 3 s (15 bands, 40 irreducible k-points) to 4 s (16 bands, 224 irreducible k-points) on 4 vCPUs (AMD EPYC), summing to 11 s.", "Together these used 27 vCPU-minutes."]}}